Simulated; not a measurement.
{"formula": "La2CuPtO6", "space_group": "P2_1/c", "property": "effective masses", "method": {"name": "r²SCAN without spin–orbit coupling or phonons, as the bare bands' conductivity masses, averaged over each edge's carriers at 300 K", "program": "The DFT code and BoltzTraP2 26.3.1", "known_error": "We have no test on magnets, whose masses depend strongly on the functional."}, "notes": ["A carrier's mass is the harmonic mean over directions.", "The distance to the next band is the least at one k-point, among the states within 0.1 eV of the edge.", "A density-of-states mass is that of one band with both spins which would hold as many carriers.", "Spin–orbit coupling on its heavy atoms can change the masses markedly.", "The moments are held in their order, which a real crystal may have lost at 300 K. Another order, even of nearly the same energy, can halve or double a heavy mass.", "Values are capped at 50 mₑ. A heavier mass is only rough, and the interpolation's noise can make it far too light.", "Coordinates of k are in the reciprocal axes of the conventional cell.", "The remaining notes are on the crystal's structure and ground state.", "r²SCAN binds monovalent Cu in oxides too weakly against divalent Cu and the metal, by about 0.1 eV for each Cu atom in our test against measurement. So it makes Cu₂O unstable against CuO and Cu, though the real one is stable.", "r²SCAN can choose the wrong magnetic order, or give one to a crystal that really has none."], "caution": "Some of these results are doubtful; see the notes after them.", "values": {"electron_mass_mₑ": 2.6, "electron_masses_by_direction_mₑ": {"at 14° from the normal to the ab plane": 2.1, "along b": 2.5, "at 14° from a": 3.5}, "electron_density_of_states_mass_mₑ": 3.2, "effective_density_of_conduction_states_at_300_K_per_cm3": 1.4e+20, "conduction_bottom_at": "zone-boundary point k = (0.5, 0.5, −0.5)", "distance_to_the_next_conduction_band_of_its_spin_eV": 0.0, "distance_to_the_conduction_bottom_of_the_other_spin_eV": 1.52, "hole_mass_mₑ": 2.6, "hole_masses_by_direction_mₑ": {"along b": 1.7, "along a": 1.8, "normal to the ab plane": "over 50"}, "hole_density_of_states_mass_mₑ": 3.5, "effective_density_of_valence_states_at_300_K_per_cm3": 1.7e+20, "valence_top_at": "zone-boundary point k = (0.5, 0, −0.5)", "distance_to_the_next_valence_band_of_its_spin_eV": 0.0, "distance_to_the_valence_top_of_the_other_spin_eV": 0.25}, "structure": {"cell": {"a": 5.624, "b": 5.861, "c": 9.457, "beta": 125.99}, "sites": [["La", "4e", 0.2634, 0.0595, 0.7499], ["Cu", "2a", 0, 0, 0], ["Pt", "2d", 0.5, 0, 0.5], ["O", "4e", 0.1533, 0.0263, 0.2449], ["O", "4e", 0.2514, 0.6966, 0.0449], ["O", "4e", 0.3532, 0.2108, 0.046]], "relaxed_in": "r²SCAN", "starting_structure": "a calculated one from the Alexandria database"}, "ground_state": {"method": "r²SCAN", "program": "dft", "energy_above_hull_meV_per_atom": 8, "magnetic_order": "ferromagnetic"}, "notes_on_the_results": {"notes": ["Two bands of one spin meet at the conduction bottom, to within 5 meV.", "Holes, whose edge lies at the zone-boundary point k = (0.5, 0, −0.5): 1.67 mₑ along b, 1.80 along a and 90 normal to the ab plane, with a harmonic mean of 2.57. Their density-of-states mass, that of one band with both spins which would hold as many carriers as all their valleys do, is 3.54 mₑ. Two bands of one spin meet at the edge, to within 5 meV. The other spin's edge lies about 0.25 eV lower.", "HSE06 puts the conduction bottom at Γ, so the electrons' masses may differ from these.", "HSE06 puts the valence top at zone-boundary point k = (0.5, 0.5, −0.5), so the holes' masses may differ from these.", "The gap of these bands, 0.37 eV, is well under HSE06's, 2.19, but HSE06 can overstate the gaps of such compounds, so either may be the nearer.", "The remaining notes are on the crystal's structure and ground state.", "The crystal lies 8 meV per atom above another structure of this formula, one built by analogy with a form of La₂CuSnO₆, in space group P2_1/m.", "Without a U, the gap in r²SCAN of a compound with moments on an open d shell can be several times too narrow."]}, "run_times": {"this_property": ["r²SCAN single point with band energies, 6 runs (20 atoms, 192 k-points, spin-polarised): from 22 s (bands at 2 k-points) to 85 s (bands at 320 k-points) on 16 vCPUs (AMD EPYC), summing to 4.7 min.", "BoltzTraP2, band interpolation and Boltzmann transport (20 atoms, 8 bands, 569 irreducible k-points): 8 s on 4 vCPUs (AMD EPYC).", "Together these used 76 vCPU-minutes."]}}